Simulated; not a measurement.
{"formula": "CrN2", "space_group": "P-6m2", "property": "lattice thermal conductivity", "of": {"temperature_K": 600}, "method": {"name": "the phonons' Boltzmann equation with three-phonon, four-phonon and isotope scattering, and wave-like tunnelling between branches, on forces from r²SCAN", "program": "The DFT code, phono3py 4.13 and FourPhonon 1.3, with our own scripts for the force constants", "known_error": "In our test of r²SCAN near 300 K on 44 crystals that are bonded in three dimensions, it lay typically 13% above single crystals' measured values and 50% above polycrystals', and one in ten was off by a factor of 2."}, "notes": ["The conductivity is a mean over directions, for the perfect lattice as it is at 0 K, whether or not that survives to this temperature.", "The force constants were fitted to the forces in 96 randomly displaced supercells, with Born charges found by perturbation theory with r²SCAN.", "The strongest bonds set the cubic forces' share, which says little of a loosely held atom.", "The carriers' medians are weighted by the heat that each mode carries, and that of the free path needn't be the product of the other two. These medians follow whichever modes still carry the heat, so more scattering can raise them.", "Branches are counted from the lowest at each wavevector.", "The phonons' mesh has 5,415 wavevectors, and a listed mode's share of the heat is that of all its equivalent wavevectors together. The modes nearest Γ also stand for the longer waves that the mesh misses, so their shares, and those of the lowest frequencies, depend on the mesh.", "The grains' walls are taken to scatter every phonon. The values by axis within one grain include tunnelling.", "Wavevectors q are in the reciprocal axes of the conventional cell."], "caution": "The crystal's structure or ground state is in some doubt; see the notes after the results.", "values": {"conductivity_W_per_m_K": 83, "conductivity_by_axis_W_per_m_K": {"a": 75, "b": 75, "c": 100}, "isotopically_pure_conductivity_W_per_m_K": 85, "conductivity_in_100_nm_grains_W_per_m_K": 48, "conductivity_by_axis_within_one_100_nm_grain_W_per_m_K": {"a": 44, "b": 44, "c": 55}, "frequency_below_which_heat_is_carried_in_100_nm_grains_cm-1": {"50%": 285, "90%": 532}, "percent_of_heat_by_the_lowest_three_branches_in_100_nm_grains": 89, "lattice_thermal_diffusivity_mm2_per_s": 19, "isochoric_heat_capacity_MJ_per_m3_K": 4.43, "heat_carriers": {"median_free_path_nm": 54, "median_speed_km_per_s": 6.1, "median_lifetime_ps": 8.2, "percent_of_heat_capacity_that_carries_half_the_heat": 3.0}, "frequency_below_which_heat_is_carried_cm-1": {"50%": 233, "90%": 404}, "percent_of_heat_by_frequency_cm-1": {"0 to 100": 18, "100 to 200": 23, "200 to 300": 28, "300 to 400": 20, "400 to 500": 4, "500 to 600": 2, "over 600": 4}, "percent_of_heat_by_branch": {"1": 28, "2": 33, "3": 32, "4": 2, "5": 2, "6": 2, "7 to 9": 1}, "modes_that_carry_the_most_heat": [{"branch": 3, "at": "q = (1/19, 0, 0)", "equivalent_wavevectors": 6, "frequency_cm-1": 75, "speed_km_per_s": 10.0, "lifetime_ps": 93, "percent_of_heat": 4.2}, {"branch": 3, "at": "q = (0, 0, 1/15)", "equivalent_wavevectors": 2, "frequency_cm-1": 89, "speed_km_per_s": 15, "lifetime_ps": 130, "percent_of_heat": 3.5}, {"branch": 3, "at": "q = (1/19, 0, 1/15)", "equivalent_wavevectors": 12, "frequency_cm-1": 111, "speed_km_per_s": 12, "lifetime_ps": 26, "percent_of_heat": 3.0}, {"branch": 2, "at": "q = (1/19, 0, 1/15)", "equivalent_wavevectors": 12, "frequency_cm-1": 72, "speed_km_per_s": 7.5, "lifetime_ps": 66, "percent_of_heat": 2.7}, {"branch": 2, "at": "q = (1/19, 0, 0)", "equivalent_wavevectors": 6, "frequency_cm-1": 50, "speed_km_per_s": 6.7, "lifetime_ps": 74, "percent_of_heat": 1.5}, {"branch": 3, "at": "q = (1/19, 0, 2/15)", "equivalent_wavevectors": 12, "frequency_cm-1": 186, "speed_km_per_s": 13, "lifetime_ps": 11, "percent_of_heat": 1.1}, {"branch": 3, "at": "q = (1/19, 1/19, 0)", "equivalent_wavevectors": 6, "frequency_cm-1": 129, "speed_km_per_s": 9.6, "lifetime_ps": 36, "percent_of_heat": 1.1}, {"branch": 1, "at": "q = (1/19, 0, 1/15)", "equivalent_wavevectors": 12, "frequency_cm-1": 60, "speed_km_per_s": 6.2, "lifetime_ps": 37, "percent_of_heat": 1.1}], "heat_capacity_weighted_anharmonic_linewidth_percent_of_frequency": 0.61, "cubic_forces_at_classical_thermal_displacements_percent_of_harmonic": 14, "four_phonon_percent_of_heat_carrying_phonons_scattering": 3, "tunnelling_percent_of_conductivity": 0}, "structure": {"cell": {"a": 2.707, "c": 3.678}, "sites": [["Cr", "1a", 0, 0, 0], ["N", "2h", "1/3", "2/3", 0.3169]], "relaxed_in": "r²SCAN", "starting_structure": "a calculated one from the Alexandria database"}, "ground_state": {"method": "r²SCAN", "program": "dft", "energy_above_hull_meV_per_atom": 254, "magnetic_order": "none"}, "notes_on_the_results": {"notes": ["The conductivity would be 3% higher without four-phonon scattering, and 3% lower in the relaxation-time approximation.", "Our own correction for the longest sound waves, which phono3py's mesh samples poorly, gives 8% of the conductivity.", "By the fitted force constants, the lowest optical mode at Γ is 628 cm⁻¹, moving the atoms mostly perpendicular to c, with 65% of its kinetic energy on N and 35% on Cr; and the lowest mode of the waves that double the cell, at A, is 226 cm⁻¹, moving the atoms mostly perpendicular to c, with 81% of its kinetic energy on Cr and 19% on N. A mode can be low because its atoms are heavy, so these shares needn't show which atom is held most loosely.", "A separate calculation of its harmonic spectrum, by frozen waves, found no imaginary mode at its own wavevectors.", "The remaining notes are on the crystal's structure and ground state.", "Another structure of this formula, one built by analogy in space group P6_3/mmc, lies 18 meV per atom below the crystal.", "At its size, the gap in r²SCAN is typically 20 to 40% too narrow, by our tests, and can be under half the real one."]}, "run_times": {"this_property": ["Drawing of randomly displaced supercells: 1 s on 4 vCPUs (Intel Xeon).", "r²SCAN single point, 96 runs: from 7 s (18 atoms, 36 k-points) to 24 s (30 atoms, 36 k-points) on 4 vCPUs (AMD EPYC), summing to 23 min.", "r²SCAN single point, 4 runs (30 atoms): from 10 s (60 k-points) to 10 s (4×4×4 k-mesh) on 16 vCPUs (AMD EPYC), summing to 40 s.", "r²SCAN DFPT permittivity and Born charges with their ground state (3 atoms, 1,296 k-points, further k-points of its own for the field's response): 17 s on 4 vCPUs (AMD EPYC).", "phono3py and FourPhonon, phonon Boltzmann transport with three-phonon scattering and randomly sampled four-phonon processes, after a fit of force constants to given forces (3 atoms, 5,415 three-phonon q-points): 3.8 min on 16 vCPUs (AMD EPYC).", "Together these used 2.7 vCPU-hours."]}}